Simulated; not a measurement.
{"formula": "Ba6Cu11F34", "space_group": "P-1", "property": "effective masses", "method": {"name": "r²SCAN without spin–orbit coupling or phonons, as the bare bands' conductivity masses, averaged over each edge's carriers at 300 K", "program": "The DFT code and BoltzTraP2 26.3.1", "known_error": "We have no test on magnets or on bands as narrow as its electrons' and holes', whose masses depend strongly on the functional, and whose real carriers often hop as small polarons."}, "notes": ["A carrier's mass is the harmonic mean over directions.", "The distance to the next band is the least at one k-point, among the states within 0.1 eV of the edge.", "The moments are held in their order, which a real crystal may have lost at 300 K. Another order, even of nearly the same energy, can halve or double a heavy mass.", "Values are capped at 50 mₑ. A heavier mass is only rough, and the interpolation's noise can make it far too light.", "The remaining notes are on the crystal's structure and ground state.", "r²SCAN can choose the wrong magnetic order, or give one to a crystal that really has none."], "caution": "Some of these results are doubtful; see the notes after them.", "structure": {"cell": {"a": 7.446, "b": 9.98, "c": 10.258, "alpha": 83.59, "beta": 73.96, "gamma": 70.59}, "sites": [["Ba", "2i", 0.2108, 0.637, 0.8519], ["Ba", "2i", 0.3263, 0.3454, 0.5271], ["Ba", "2i", 0.3612, 0.0922, 0.2167], ["Cu", "1a", 0, 0, 0], ["Cu", "2i", 0.1006, 0.7453, 0.524], ["Cu", "2i", 0.1859, 0.4842, 0.2061], ["Cu", "2i", 0.1873, 0.0099, 0.6835], ["Cu", "2i", 0.2621, 0.2568, 0.8806], ["Cu", "2i", 0.3013, 0.7441, 0.226], ["F", "2i", 0.0563, 0.8747, 0.2033], ["F", "2i", 0.0616, 0.8738, 0.6668], ["F", "2i", 0.0663, 0.3486, 0.2953], ["F", "2i", 0.0739, 0.3935, 0.7971], ["F", "2i", 0.1054, 0.1371, 0.041], ["F", "2i", 0.1174, 0.5986, 0.4078], ["F", "2i", 0.15, 0.1495, 0.5031], ["F", "2i", 0.1912, 0.392, 0.017], ["F", "2i", 0.2461, 0.8946, 0.888], ["F", "2i", 0.2864, 0.8561, 0.3651], ["F", "2i", 0.3029, 0.6183, 0.0979], ["F", "2i", 0.3188, 0.1347, 0.7312], ["F", "2i", 0.3263, 0.6181, 0.5754], ["F", "2i", 0.4228, 0.3568, 0.2383], ["F", "2i", 0.4373, 0.887, 0.6068], ["F", "2i", 0.4596, 0.3839, 0.7431], ["F", "2i", 0.4937, 0.1415, 0.9327]], "relaxed_in": "r²SCAN", "starting_structure": "a measured one from the Crystallography Open Database"}, "values": {"electron_mass_mₑ": "over 50", "electron_masses_by_direction_mₑ": {"at 12° from [01−1]": "over 50", "at 6° from [011]": "over 50", "at 9° from the normal to the bc plane": "over 50"}, "electron_density_of_states_mass_mₑ": 15, "effective_density_of_conduction_states_at_300_K_per_cm3": 1.5e+21, "distance_to_the_next_conduction_band_of_its_spin_eV": 0.0, "hole_mass_mₑ": "over 50", "hole_masses_by_direction_mₑ": {"at 3° from [011]": "over 50", "at 22° from the normal to the bc plane": "over 50", "at 14° from [1−11]": "over 50"}, "hole_density_of_states_mass_mₑ": 14, "effective_density_of_valence_states_at_300_K_per_cm3": 1.3e+21, "distance_to_the_next_valence_band_of_its_spin_eV": 0.08}, "ground_state": {"method": "r²SCAN", "program": "dft", "energy_above_hull_meV_per_atom": 0, "magnetic_order": "antiferromagnetic"}, "notes_on_the_results": {"notes": ["Electrons: 130 mₑ at 12° from [01−1], 210 at 6° from [011] and 560 at 9° from the normal to the bc plane, with a harmonic mean of 210. Their density-of-states mass, with all bands and valleys, is 15.4 mₑ. At the edge's own wavevector, the next band of its spin lies 0.04 eV higher. Among the states within 0.1 eV of the edge, that vertical distance falls to zero.", "Holes: 260 mₑ at 3° from [011], 790 at 22° from the normal to the bc plane and 1600 at 14° from [1−11], with a harmonic mean of 530. Their density-of-states mass, with all bands and valleys, is 13.7 mₑ. At the edge's own wavevector, the next band of its spin lies 0.09 eV lower. Among the states within 0.1 eV of the edge, that vertical distance falls to about 0.08 eV.", "The gap of these bands, 1.33 eV, is well under HSE06's, 4.63, but HSE06 can overstate the gaps of such compounds, so either may be the nearer.", "The magnetic cell is twice as large as the crystal's primitive cell. That folds the bands, so the next band can be the same one, brought from another wavevector.", "The interpolation failed our checks on a uniform k-mesh of 48 points, so these masses are from one of 128, with any finer points near the band edges.", "The remaining notes are on the crystal's structure and ground state.", "Without a U, the gap in r²SCAN of a compound with moments on an open d shell can be several times too narrow."]}, "run_times": {"this_property": ["r²SCAN single point with band energies, 20 runs (102 atoms, 30 k-points, spin-polarised): from 4.3 min (bands at 26 k-points) to 14 min (bands at 80 k-points) on 16 vCPUs (AMD EPYC), summing to 2.7 h.", "BoltzTraP2, band interpolation and Boltzmann transport, 2 runs (102 atoms, 40 bands): 5 s (26 irreducible k-points) and 5 s (88 irreducible k-points) on 4 vCPUs.", "Together these used 43 vCPU-hours."]}}